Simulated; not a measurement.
{"formula": "La6PtSn2", "space_group": "P-62m", "property": "electric field gradients and quadrupole couplings", "method": {"name": "r²SCAN", "program": "dft", "known_error": "These runs use the DFT code's usual PAW data, as the ground state did."}, "notes": ["The gradients are for atoms at rest. Vzz is the tensor's principal value of largest size. A coupling is the size of eQVzz/h, for the isotope's tabulated quadrupole moment Q (Stone, IAEA, INDC(NDS)-0833, 2021). A site's number counts its element's sites in the structure's order.", "Spin–orbit coupling is left out, which can move the gradients at and beside Pt and Sn. In our tests it moved some heavy elements' by next to nothing, and Bi's in Bi₂Se₃ by over half.", "We haven't compared a gradient at Pt with measurement, so the known error doesn't cover it.", "The remaining notes are on the crystal's structure and ground state.", "r²SCAN can give a metal moments that are too large, or that the real one lacks, and can choose the wrong order."], "caution": "Some of these results are doubtful; see the notes after them.", "values": {"sites": {"La1": {"Vzz_1e21_V_per_m2": 14.0, "asymmetry": 0.06, "isotope": "139La", "quadrupole_coupling_size_MHz": 69.7, "highest_NQR_line_MHz": 14.9}, "La2": {"Vzz_1e21_V_per_m2": -1.37, "asymmetry": 0.24, "isotope": "139La", "quadrupole_coupling_size_MHz": 6.82, "highest_NQR_line_MHz": 1.45}, "Pt": {"Vzz_1e21_V_per_m2": 21.1, "asymmetry": 0.23, "Vzz_axis": "along c"}, "Sn": {"Vzz_1e21_V_per_m2": 3.43, "asymmetry": 0.26}}}, "structure": {"cell": {"a": 8.725, "c": 4.403}, "sites": [["La", "3f", 0.4105, 0, 0], ["La", "3g", 0.7588, 0, 0.5], ["Pt", "1a", 0, 0, 0], ["Sn", "2d", "1/3", "2/3", 0.5]], "relaxed_in": "r²SCAN", "starting_structure": "a calculated one from the Alexandria database"}, "ground_state": {"method": "r²SCAN", "program": "dft", "energy_above_hull_meV_per_atom": 32, "magnetic_order": "antiferromagnetic", "kind_of_order_is_decided_in_this_method": false}, "notes_on_the_results": {"notes": ["By Löwdin's projections in the DFT code, Pt's d orbitals hold 8.91 electrons, and dxy + dx²−y² − (dxz + dyz)/2 − dz² is +0.08, with z along the axis of Vzz. These counts move charge from anions to cations, so they compare only between sites with like neighbours, and to about 0.03 electron. A positive imbalance makes Vzz more positive, but uneven p orbitals, which aren't counted, often outweigh it.", "The gradient at Pt is what is left of large parts that cancel.", "At La1, La2 and Sn, a coarser mesh of k-points may change the gradient by up to a quarter, or by 0.04 × 10²¹ V/m² where it is small.", "The gradients are those of the magnetic state, whose order, uneven filling of the orbitals or slight distortion can give a site a gradient or an asymmetry that the structure's symmetry forbids. Where it makes a site's atoms differ, the largest is given. Vzz runs from +12.6 to +14.0 at La1, from −1.37 to +0.74 at La2 and from +3.13 to +3.43 at Sn. An NQR line leaves out the hyperfine field of that order, which would split it.", "The remaining notes are on the crystal's structure and ground state.", "The magnetic order is undecided, since the lowest states are too close to rank with confidence.", "In its magnetic order, a distortion shifts atoms by up to 0.02 Å, which is averaged out in the structure that is given."]}, "run_times": {"this_property": ["r²SCAN single point with electric field gradients (18 atoms, 330 k-points, spin-polarised): 12 min on 16 vCPUs (Intel Xeon).", "r²SCAN single point with electric field gradients on a coarser k-mesh as a check (18 atoms, 180 k-points, spin-polarised): 10 min on 16 vCPUs (Intel Xeon).", "r²SCAN single point (18 atoms, 198 k-points, spin-polarised): 20 min on 16 vCPUs (AMD EPYC).", "Together these used 11 vCPU-hours."]}}